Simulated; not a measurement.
{"formula": "TlMn(SeO4)2", "space_group": "C2/m", "property": "relaxed structure and formation energy", "method": {"name": "r²SCAN", "program": "our DFT code", "known_error": "On oxides and halides in our tests, it missed measured formation enthalpies by 0.07 eV per atom and volumes by 1% on average. Its competing phases and elements may have used any of our builds. Put on one zero, their energies agreed within 0.13 meV per atom in nine of ten, but about one magnetic run in fifty ended in another state."}, "notes": ["The values with spin–orbit coupling rest on a further run, with no atom moved and the spins started along c. All the others leave it out. In our tests on six compounds, our DFT code and VASP differed by 0.01 eV per atom on average in the coupling's effect on the formation energy.", "The hull is built from a list of measured and predicted phases of these elements, in the same method. Most of those were relaxed by a learned potential and then loosely by DFT, which in a few left the potential's cell as it was.", "In our tests the cohesive energies of 22 transition metals missed by 0.4 eV per atom on average, and a compound carries its elements' errors in proportion.", "Without spin–orbit coupling, which lowers free atoms of Tl, Pb, Bi and Po, the cohesive energy is too high.", "A label such as O1 counts that element's sites, in the structure's order.", "Our list of phases has no other structure of this formula, so none was compared.", "Its gap is called direct or indirect in the zone of the magnetic cell, which is twice as large as the crystal's primitive cell and folds its bands.", "r²SCAN can choose the wrong magnetic order, or give one to a crystal that really has none."], "caution": "Some of these results are doubtful; see the notes after them.", "values": {"formation_energy_eV_per_atom": -1.021, "energy_above_hull_meV_per_atom": 68, "cohesive_energy_eV_per_atom": 3.78, "band_gap_eV": 0.82, "gap_is_direct": true, "least_direct_gap_eV": 0.82, "density_g_per_cm3": 4.75, "volume_Å3_per_atom": 15.9, "magnetic_order": "antiferromagnetic", "kind_of_order_is_decided_in_this_method": true, "net_moment_μB_per_formula_unit": 0.0, "formation_energy_with_spin_orbit_eV_per_atom": -1.002, "band_gap_with_spin_orbit_eV": 0.82, "dimensions_of_bonding": 3, "is_polar": false, "nearest_neighbours_Å": {"Se–O": 1.62, "Mn–O": 1.94, "Tl–O": 2.98}, "neighbours": {"Tl": "10 O (2 at 2.98, 4 at 3.00 and 4 at 3.27 Å)", "Mn": "6 O (4 at 1.94 and 2 at 2.12 Å) [MnO₆ octahedron, angles 87 to 93°]", "Se": "4 O (2 at 1.62 and 2 at 1.68 Å) [SeO₄ tetrahedron, angles 105 to 118°]", "O1": "1 Se at 1.62 Å and 1 Mn at 2.12 Å (Se–O–Mn 141°)", "O2": "1 Se at 1.62 Å and 3 Tl (1 at 2.98 and 2 at 3.27 Å)", "O3": "1 Se at 1.68 Å, 1 Mn at 1.94 Å (Se–O–Mn 132°) and 1 Tl at 3.00 Å"}, "lowest_mixture_of_other_formulas": [{"formula": "TlSeO4", "space_group": "R-3", "share_of_atoms": 0.5, "formation_energy_eV_per_atom": -0.776, "structure_is_by_analogy": true}, {"formula": "Mn(SeO3)2", "space_group": "P2_1/c", "share_of_atoms": 0.375, "formation_energy_eV_per_atom": -1.199, "structure_is_from": "the Materials Project"}, {"formula": "MnO2", "space_group": "P4_2/mnm", "share_of_atoms": 0.125, "formation_energy_eV_per_atom": -2.008, "structure_is_from": "the Materials Project"}], "energy_above_that_mixture_meV_per_atom": 68}, "structure": {"cell": {"a": 8.752, "b": 5.339, "c": 8.173, "beta": 92.56}, "sites": [["Tl", "2a", 0, 0, 0], ["Mn", "2c", 0, 0, 0.5], ["Se", "4i", 0.3706, 0, 0.6877], ["O", "4i", 0.2408, 0, 0.5396], ["O", "4i", 0.3135, 0, 0.8733], ["O", "8j", 0.0141, 0.2497, 0.3292]], "relaxed_in": "r²SCAN", "before_relaxation": {"source": "a calculated one from the Alexandria database", "space_group": "C2/m", "cell": {"a": 8.433, "b": 5.43, "c": 8.424, "beta": 95.02}, "sites": [["Tl", "2a", 0, 0, 0], ["Mn", "2c", 0, 0, 0.5], ["Se", "4i", 0.372, 0, 0.6849], ["O", "4i", 0.2342, 0, 0.528], ["O", "4i", 0.3125, 0, 0.8658], ["O", "8j", 0.0076, 0.2495, 0.3289]]}}, "notes_on_the_results": {"notes": ["DFT reaches this structure both by itself and after a learned potential has taken the relaxation's first steps. No distortion of lower symmetry was looked for, except any that an order of spins or orbitals brings, so the crystal may be unstable against one.", "Through its 10 O, Tl shares edges with 6 Tl, 2 Mn and 4 Se, and corners with 2 Se. Through its 6 O, Mn shares edges with 2 Tl, and corners with 6 Se. Through its 4 O, Se shares edges with 2 Tl, and corners with 1 Tl and 3 Mn.", "The formation energy is relative to hcp Tl, antiferromagnetic δ-Mn (lower in r²SCAN than its usual form), trigonal Se and O₂ molecules.", "Without a U, the gap in r²SCAN of a compound with moments on an open d shell can be several times too narrow."]}, "run_times": {"relaxation_and_ground_state": ["The learned potential PET-OMat, first guess at the structure, which DFT may not use (12 atoms): 9 s on 4 vCPUs (AMD EPYC).", "Our DFT code, r²SCAN single point, 6 runs (12 atoms, spin-polarised): from 15 s (64 k-points, light settings) to 24 s (72 k-points, light settings) on 4 vCPUs (Intel Xeon), summing to 2.0 min.", "Our DFT code, r²SCAN single point, 7 runs (spin-polarised): from 6 s (24 atoms, 32 k-points, light settings) to 21 s (12 atoms, 240 k-points) on 16 vCPUs, summing to 87 s.", "Our DFT code, r²SCAN relaxation, 5 runs (spin-polarised): from 13 s (12 atoms, 96 k-points, 9 steps) to 39 s (24 atoms, 120 k-points, 3 steps) on 16 vCPUs, summing to 1.9 min.", "Our DFT code, r²SCAN single point with band energies, 3 runs (24 atoms, spin-polarised): from 16 s (36 k-points, bands at 12 k-points) to 74 s (120 k-points, bands at 104 k-points) on 16 vCPUs (Intel Xeon), summing to 2.5 min.", "Our DFT code, r²SCAN+SOC single point with band energies (24 atoms, 36 k-points, bands at 12 k-points): 69 s on 16 vCPUs (Intel Xeon).", "Together these used 2.0 vCPU-hours."]}}